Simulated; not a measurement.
{"formula": "TiW3", "space_group": "P4/mmm", "property": "surface energy and work function", "of": {"face": "(1 1 0)", "terminations": ["2 W, with TiW at 1.58 Å beneath it as cut", "TiW, with 2 W at 1.58 Å beneath it as cut"]}, "method": {"name": "r²SCAN on a slab", "program": "dft", "known_error": "In our r²SCAN tests, work functions were 0.2 eV too low on average and up to 0.7 (37 faces of 16 crystals), and five elements' mean surface energies within 21% of measurement; compounds' are untested."}, "notes": ["The surface stress is rough: in our test on one face of a metal, it went from 0.8 to 1.9 N/m with the mesh and the thickness.", "The cut breaks 30.1 Ti–W (2.74 to 3.17 Å) and 30.1 W–W (2.74 to 3.17 Å) bonds per nm², for the two new faces together.", "The slab's two sides differ, so its energy and stress are their means, and any pair of numbers is in the order of the terminations.", "The slab is bare and stoichiometric. A learned potential (PET-OMat) chose its cut and starting positions, from which r²SCAN relaxed it, with its middle held. A reconstruction may have been missed, and no other thickness was tried.", "The values leave out spin–orbit coupling."], "caution": "The crystal's structure or ground state is in some doubt; see the notes after the results.", "values": {"mean_surface_energy_J_per_m2": 3.49, "work_function_eV": [4.18, 3.71], "mean_tensile_surface_stress_averaged_over_directions_N_per_m": 1.1, "outer_atoms_move_out_from_slab_middle_A": [{"W": -0.04}, {"Ti": -0.04, "W": -0.26}]}, "structure": {"cell": {"a": 4.479, "c": 3.147}, "sites": [["Ti", "1a", 0, 0, 0], ["W", "1c", 0.5, 0.5, 0], ["W", "2e", 0, 0.5, 0.5]], "relaxed_in": "r²SCAN", "starting_structure": "a calculated one from the Alexandria database", "slab": {"atoms": 20, "thickness_A": 15.8, "surface_cell": {"a": 3.15, "b": 6.33, "gamma": 90.0}}}, "ground_state": {"method": "r²SCAN", "program": "dft", "energy_above_hull_meV_per_atom": 59, "magnetic_order": "none"}, "notes_on_the_results": {"notes": ["Another cut of this face gives 3.51 J/m², as the mean of its two sides.", "The remaining notes are on the crystal's structure and ground state.", "Another structure of this formula, one built by analogy with a form of TiMo₃, in space group Immm, lies 36 meV per atom below the crystal."]}, "run_times": {"this_property": ["The learned potential PET-OMat, first guess at the structure, which DFT may not use (4 atoms): 7 s on 4 vCPUs (Intel Xeon).", "The learned potential PET-OMat, screening and relaxations of candidate slabs, 4 runs (at most 112 atoms): from 19 s (1 face) to 93 s (13 faces) on 16 vCPUs (Intel Xeon), summing to 2.7 min.", "r²SCAN relaxation in a fixed cell, 4 runs (cell with vacuum): from 16 s (12 atoms, 108 k-points, 4 steps) to 3.0 min (40 atoms, 36 k-points, 11 steps) on 16 vCPUs (AMD EPYC), summing to 4.8 min.", "r²SCAN single point, 5 runs: from 20 s (8 atoms, 1,890 k-points) to 1.7 min (40 atoms, 90 k-points, cell with vacuum) on 16 vCPUs (AMD EPYC), summing to 3.5 min.", "r²SCAN single point, 3 runs (4 atoms): from 15 s (3,549 k-points) to 38 s (3,402 k-points) on 4 vCPUs (AMD EPYC), summing to 77 s.", "Together these used 3.0 vCPU-hours.", "These runs were for 4 cuts of its faces together."]}}